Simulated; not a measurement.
{"formula": "SrZrAs2", "space_group": "R-3m", "property": "orbital make-up of the electronic states", "method": {"name": "r²SCAN+rVV10, with Löwdin's projections of the states", "program": "our DFT code", "known_error": "In our tests on 61 crystals, our DFT code and VASP agreed within 0.05 eV on a centre and 1 point on a share nine times in ten, but another choice of orbitals often changes a share by 10 to 60% of itself, and typically moves a centre by 0.1 eV, or by 0.3 for an early metal's d and 0.7 for a metal's p."}, "notes": ["Our DFT code projects the states on free atoms' orbitals, made orthogonal by Löwdin's method, and our own script averages over energy, so counts and shares are approximate.", "A shell's centre is the mean energy of the middle 80% of its filled states, over all its element's atoms, and its marks are the means around their 10% and 90% points. Its count includes its share of the bonds, so a formally empty shell has one too.", "Energies are from the Fermi level, and states are counted down to −17 eV. A shell may have gaps between its marks, so its centre is a mean and needn't be a level. Weight in a distant band can pull a mark far out, and the centre too.", "Densities of states are of both spins, and are converged to about 5%, except beside narrow peaks and in dips. Those at the Fermi level are averaged over about 0.1 eV, so beside a steep edge they take in its tail.", "The rest of the states lies in shells that aren't named, such as most elements' outer s, or in no orbital, as between the atoms. Most metals' empty p shells aren't projected on, so their neighbours' counts and shares take in part of that weight.", "The empty d shell of Sr is projected on for the shares, and not for the counts.", "The d shell of Sr is wide enough to take in part of the neighbours' states, so its weight at the Fermi level can be too high."], "structure": {"cell": {"a": 4.025, "c": 21.128}, "sites": [["Sr", "3a", 0, 0, 0], ["Zr", "3b", 0, 0, 0.5], ["As", "6c", 0, 0, 0.2379]], "relaxed_in": "r²SCAN+rVV10", "starting_structure": "a calculated one from the Alexandria database"}, "values": {"filled_shells": {"Zr 4d": {"electrons_per_atom": 2.7, "centre_eV": null, "lower_mark_eV": null, "upper_mark_eV": -1.3}, "As 4s": {"electrons_per_atom": 1.6, "centre_eV": -10.4, "lower_mark_eV": -10.9, "upper_mark_eV": -9.2}, "As 4p": {"electrons_per_atom": 4.2, "centre_eV": -2.35, "lower_mark_eV": -3.7, "upper_mark_eV": -1.0}}, "states_at_the_fermi_level_per_eV_per_atom": 0.11, "mean_states_per_eV_per_atom_in_ranges_from_the_fermi_level": {"−1.5 to 0 eV": 0.43, "−0.3 to 0 eV": 0.11, "0 to 0.3 eV": 0.12, "0 to 1.5 eV": 0.36}, "shares_at_the_fermi_level_percent": {"As 4p": 41, "Zr 4d": 37, "Sr 4d": 19, "the rest": 3}, "states_at_the_fermi_level_per_eV_per_atom_of_its_element": {"Sr 4d": 0.085, "Zr 4d": 0.17, "As 4s": 0.001, "As 4p": 0.095}}, "ground_state": {"method": "r²SCAN+rVV10", "program": "our DFT code", "energy_above_hull_meV_per_atom": 0, "magnetic_order": "none"}, "notes_on_the_results": {"notes": ["Part of Zr 4d lies far down, among the s bands, which pull its lower mark down to −7.6 eV, and can pull its centre too, which comes out at −2.74 eV, so neither is given as a value.", "Within 1.5 eV of the Fermi level the density of states, per eV and atom and averaged over about 0.1 eV, is highest (0.79) at −1.15 eV. Within 1.5 eV of the Fermi level it is lowest (0.11) at −0.05 eV."]}, "run_times": {"this_property": ["Our DFT code, r²SCAN+rVV10 single point with density of states, 2 runs (4 atoms, 10×10×10 k-mesh, 19×19×19 k-mesh for the density of states): 17 s each on 16 vCPUs (AMD EPYC).", "Of these, the runs added for the analysis of the shells (methods run: r²SCAN+rVV10) used 4.5 vCPU-minutes.", "Of these, the runs added for the analysis of the Fermi level (methods run: r²SCAN+rVV10) used 4.5 vCPU-minutes.", "A calculation may also rest on runs that weren't added for it."]}}